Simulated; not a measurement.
{"series": "Wet etching by H₂O₂, keeping its O–O bond, with 3 further water molecules: Si(OH)₃ bound to another Si through O", "what_changes": "the group that leaves", "about": "These values are gathered from the members' own records, and the series may have further members that aren't given here. A pair of members is compared in the methods that have both. The methods disagree on it if two put it in opposite orders, each by more than any stated margin, and it's otherwise too close to tell if one is within that margin. Signs are counted likewise. A percentage is null where the mean size is within the margin. Agreement between methods doesn't show that they're right.", "quantities": [{"quantity": "the free-energy barrier at 25 °C, in kJ/mol, as the largest rise from the separate reactants, their complex or an intermediate", "methods_and_checks": ["Each cluster is a free molecule, whose name gives the bond that breaks after a dash, or as atoms 1 and 2 of its SMILES, and one step's rate isn't a film's etch rate. The functionals' values are def2-TZVPD single points by PySCF 2.15.1, in SMD water unless another continuum is named, on B3LYP-D4's structures, which a learned potential proposed, and with B3LYP-D4's vibrations. Any CCSD(T) is Psi4 1.11's DLPNO, with MP2's correction to the basis limit and ωB97M-V's solvation. The separate reactants are the cluster alone, and the etchant with its waters, each at 1 mol/L but for water, which is pure. Every method's barrier is along the path whose top is the lowest found by ωB97M-V, though it may start from a minimum beside that path, and every method's highest free energy is on that same path, which needn't be the lowest by the other methods. These calculations missed their check against measurements. ωB97M-V's barriers are 13 kJ/mol (17%) off on average for molecules in water, and order 49 of 53 clearly different pairs rightly, but its differences are about as far off as the measured ones are large. Against films' etch rates it's 27 kJ/mol (30%) off for Si, Ge and their compounds, and 44 (54%) too low for metals' oxides. It orders only 24 of 35 clear pairs of films rightly, and wrongly makes nitride faster than silica in dilute HF, and Ge slower than Si in H₂O₂."], "members": [{"member": "Si(OH)₃–OSiH₃", "note": "Associative.", "ωB97M-V": 89.8, "PBE0-D3(BJ)": 94.7, "r²SCAN-D4": 85.5, "LC-ωPBE-D3(BJ)": 97.7, "CCSD(T)": 98.2, "ωB97M-V in C-PCM": 88.4}, {"member": "Si(OH)₃–OSi(OH)₃", "note": "Associative.", "ωB97M-V": 75.2, "PBE0-D3(BJ)": 76.8, "r²SCAN-D4": 68.7, "LC-ωPBE-D3(BJ)": 80.9, "ωB97M-V in C-PCM": 77.0}], "agreement": {"margin": 4.0, "all methods": {"on_each_member's_sign": {"agree": 2, "disagree": 0}, "on_each_pair's_order": {"agree": 1, "disagree": 0}}, "PBE0-D3(BJ) against ωB97M-V": {"on_each_member's_sign": {"agree": 2, "disagree": 0}, "on_each_pair's_order": {"agree": 1, "disagree": 0}, "mean_difference": 3.25, "mean_absolute_difference_as_percent_of_the_mean_size": 3.9, "mean_absolute_difference_in_changes_between_members_as_percent_of_their_mean_size": 22.6}, "r²SCAN-D4 against ωB97M-V": {"on_each_member's_sign": {"agree": 2, "disagree": 0}, "on_each_pair's_order": {"agree": 1, "disagree": 0}, "mean_difference": -5.4, "mean_absolute_difference_as_percent_of_the_mean_size": 6.5, "mean_absolute_difference_in_changes_between_members_as_percent_of_their_mean_size": 15.1}, "LC-ωPBE-D3(BJ) against ωB97M-V": {"on_each_member's_sign": {"agree": 2, "disagree": 0}, "on_each_pair's_order": {"agree": 1, "disagree": 0}, "mean_difference": 6.8, "mean_absolute_difference_as_percent_of_the_mean_size": 8.2, "mean_absolute_difference_in_changes_between_members_as_percent_of_their_mean_size": 15.1}, "ωB97M-V in C-PCM against ωB97M-V": {"on_each_member's_sign": {"agree": 2, "disagree": 0}, "on_each_pair's_order": {"agree": 1, "disagree": 0}, "mean_difference": 0.2, "mean_absolute_difference_as_percent_of_the_mean_size": 1.9, "mean_absolute_difference_in_changes_between_members_as_percent_of_their_mean_size": 21.9}}}, {"quantity": "the path's highest free energy above the separate reactants at 25 °C, in kJ/mol", "methods_and_checks": ["Each cluster is a free molecule, whose name gives the bond that breaks after a dash, or as atoms 1 and 2 of its SMILES, and one step's rate isn't a film's etch rate. The functionals' values are def2-TZVPD single points by PySCF 2.15.1, in SMD water unless another continuum is named, on B3LYP-D4's structures, which a learned potential proposed, and with B3LYP-D4's vibrations. Any CCSD(T) is Psi4 1.11's DLPNO, with MP2's correction to the basis limit and ωB97M-V's solvation. The separate reactants are the cluster alone, and the etchant with its waters, each at 1 mol/L but for water, which is pure. Every method's barrier is along the path whose top is the lowest found by ωB97M-V, though it may start from a minimum beside that path, and every method's highest free energy is on that same path, which needn't be the lowest by the other methods. These calculations missed their check against measurements. ωB97M-V's barriers are 13 kJ/mol (17%) off on average for molecules in water, and order 49 of 53 clearly different pairs rightly, but its differences are about as far off as the measured ones are large. Against films' etch rates it's 27 kJ/mol (30%) off for Si, Ge and their compounds, and 44 (54%) too low for metals' oxides. It orders only 24 of 35 clear pairs of films rightly, and wrongly makes nitride faster than silica in dilute HF, and Ge slower than Si in H₂O₂."], "members": [{"member": "Si(OH)₃–OSiH₃", "ωB97M-V": 89.8, "PBE0-D3(BJ)": 94.7, "r²SCAN-D4": 85.5, "LC-ωPBE-D3(BJ)": 97.7, "CCSD(T)": 98.2, "ωB97M-V in C-PCM": 88.4}, {"member": "Si(OH)₃–OSi(OH)₃", "ωB97M-V": 75.2, "PBE0-D3(BJ)": 76.8, "r²SCAN-D4": 68.7, "LC-ωPBE-D3(BJ)": 80.9, "ωB97M-V in C-PCM": 77.0}], "agreement": {"margin": 4.0, "all methods": {"on_each_member's_sign": {"agree": 2, "disagree": 0}, "on_each_pair's_order": {"agree": 1, "disagree": 0}}, "PBE0-D3(BJ) against ωB97M-V": {"on_each_member's_sign": {"agree": 2, "disagree": 0}, "on_each_pair's_order": {"agree": 1, "disagree": 0}, "mean_difference": 3.25, "mean_absolute_difference_as_percent_of_the_mean_size": 3.9, "mean_absolute_difference_in_changes_between_members_as_percent_of_their_mean_size": 22.6}, "r²SCAN-D4 against ωB97M-V": {"on_each_member's_sign": {"agree": 2, "disagree": 0}, "on_each_pair's_order": {"agree": 1, "disagree": 0}, "mean_difference": -5.4, "mean_absolute_difference_as_percent_of_the_mean_size": 6.5, "mean_absolute_difference_in_changes_between_members_as_percent_of_their_mean_size": 15.1}, "LC-ωPBE-D3(BJ) against ωB97M-V": {"on_each_member's_sign": {"agree": 2, "disagree": 0}, "on_each_pair's_order": {"agree": 1, "disagree": 0}, "mean_difference": 6.8, "mean_absolute_difference_as_percent_of_the_mean_size": 8.2, "mean_absolute_difference_in_changes_between_members_as_percent_of_their_mean_size": 15.1}, "ωB97M-V in C-PCM against ωB97M-V": {"on_each_member's_sign": {"agree": 2, "disagree": 0}, "on_each_pair's_order": {"agree": 1, "disagree": 0}, "mean_difference": 0.2, "mean_absolute_difference_as_percent_of_the_mean_size": 1.9, "mean_absolute_difference_in_changes_between_members_as_percent_of_their_mean_size": 21.9}}}, {"quantity": "the free energy of the whole reaction with the neutral reagent, between separate molecules with no explicit water at 25 °C, in kJ/mol", "methods_and_checks": ["Each cluster is a free molecule, whose name gives the bond that breaks after a dash, or as atoms 1 and 2 of its SMILES, and one step's rate isn't a film's etch rate. The functionals' values are def2-TZVPD single points by PySCF 2.15.1, in SMD water unless another continuum is named, on B3LYP-D4's structures, which a learned potential proposed, and with B3LYP-D4's vibrations. Any CCSD(T) is Psi4 1.11's DLPNO, with MP2's correction to the basis limit and ωB97M-V's solvation. The separate reactants are the cluster alone, and the etchant with its waters, each at 1 mol/L but for water, which is pure.", "Against eight measured equilibria, ωB97M-V's net reactions are 28 kJ/mol (109%) too favourable for the four in which HF replaces a borate's OH, and 6 (47%) off on average for the rest."], "members": [{"member": "Si(OH)₃–OSiH₃", "ωB97M-V": 28.5, "PBE0-D3(BJ)": 30.2, "r²SCAN-D4": 25.7, "LC-ωPBE-D3(BJ)": 32.7, "CCSD(T)": 29.8, "ωB97M-V in C-PCM": 28.2}, {"member": "Si(OH)₃–OSi(OH)₃", "ωB97M-V": 23.8, "PBE0-D3(BJ)": 25.3, "r²SCAN-D4": 21.1, "LC-ωPBE-D3(BJ)": 28.0, "CCSD(T)": 24.5, "ωB97M-V in C-PCM": 23.8}], "agreement": {"margin": 4.0, "all methods": {"on_each_member's_sign": {"agree": 2, "disagree": 0}, "on_each_pair's_order": {"agree": 1, "disagree": 0}}, "PBE0-D3(BJ) against ωB97M-V": {"on_each_member's_sign": {"agree": 2, "disagree": 0}, "on_each_pair's_order": {"agree": 1, "disagree": 0}, "mean_difference": 1.6, "mean_absolute_difference_as_percent_of_the_mean_size": 6.1, "mean_absolute_difference_in_changes_between_members_as_percent_of_their_mean_size": 4.3}, "r²SCAN-D4 against ωB97M-V": {"on_each_member's_sign": {"agree": 2, "disagree": 0}, "on_each_pair's_order": {"agree": 1, "disagree": 0}, "mean_difference": -2.75, "mean_absolute_difference_as_percent_of_the_mean_size": 10.5, "mean_absolute_difference_in_changes_between_members_as_percent_of_their_mean_size": 2.1}, "LC-ωPBE-D3(BJ) against ωB97M-V": {"on_each_member's_sign": {"agree": 2, "disagree": 0}, "on_each_pair's_order": {"agree": 1, "disagree": 0}, "mean_difference": 4.2, "mean_absolute_difference_as_percent_of_the_mean_size": 16.1, "mean_absolute_difference_in_changes_between_members_as_percent_of_their_mean_size": 0.0}, "CCSD(T) against ωB97M-V": {"on_each_member's_sign": {"agree": 2, "disagree": 0}, "on_each_pair's_order": {"agree": 1, "disagree": 0}, "mean_difference": 1.0, "mean_absolute_difference_as_percent_of_the_mean_size": 3.8, "mean_absolute_difference_in_changes_between_members_as_percent_of_their_mean_size": 12.8}, "ωB97M-V in C-PCM against ωB97M-V": {"on_each_member's_sign": {"agree": 2, "disagree": 0}, "on_each_pair's_order": {"agree": 1, "disagree": 0}, "mean_difference": -0.15, "mean_absolute_difference_as_percent_of_the_mean_size": 0.6, "mean_absolute_difference_in_changes_between_members_as_percent_of_their_mean_size": 6.4}}}]}